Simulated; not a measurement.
{"molecule": "Si(SiH3)Cl2", "what": "The cross section and rate for the ionisation of dichloro(silyl)silicon by electrons, with its polarisability, in the gas", "formula": "H3Cl2Si2", "ligands": {"SiH3": "silyl"}, "about": "Each species is calculated as one molecule in vacuum, in its lowest form found. Molecules are chosen to fill series, and some have never been made.", "series": ["The ions of M(SiH3)Cl2, in the gas", "The ions of SiCl2X, in the gas", "The ions of Si(SiH3)X2, in the gas", "The ions of Si(SiH3)₃₋ₙClₙ, in the gas", "The ions of Si(SiH3)Clₙ, in the gas"], "method": {"structure": "The lowest form found of the neutral, a doublet, from starts that the learned potential OrbMol-v2 proposed. It was relaxed in ωB97X-D3(BJ), in PySCF.", "cross_section": "The binary-encounter-Bethe (BEB) model of Kim and Rudd (Phys. Rev. A 50, 3954), a formula with no fitted constant, on the binding and kinetic energies of Hartree–Fock orbitals from PySCF 2.15.1. Those are in def2-TZVP. The level with the largest share (94%) of the orbital that ωB97X-D3(BJ)'s ion lacks is moved to ωB97M-V's vertical ionisation energy, as is any that lies above that, and the others keep Hartree–Fock's energies, which are often too deep. The rates depend strongly on those levels, so they're rougher than the peak. It's the total over all the ions that a collision gives, but leaves out excitation followed by autoionisation. Orbitals of like energies are listed together. Atoms beyond Ne have that basis uncontracted, and SBKJC core potentials, after Huo and Kim (Chem. Phys. Lett. 319, 576). Ionisation from those cores is left out.", "on_G₀W₀'s_levels": "The same sum, on ωB97X-D3(BJ)'s orbitals in that basis, with their binding energies from PySCF's G₀W₀ (density-fitted, by analytic continuation), and with no level moved. Each estimates a band of the photoelectron spectrum, without spin–orbit coupling, though beyond about 20 eV a real band often breaks up into satellites. Levels that DFT puts deeper than 40 eV only keep DFT's energies, and are marked so. A level's make-up is Löwdin's, in the free atoms' orbitals. Each spin has levels of its own, which only roughly stand for the ion's multiplets.", "dipole_and_polarisability": "ωB97M-V without its VV10 term, in PySCF, with all electrons in x2c-TZVPPall and diffuse functions. The polarisability is the electronic part alone, from the dipole in small static fields."}, "checks_against_measurements": ["On 13 measured peak cross sections of main-group molecules (etchants, CO2 and halides of Si, Ga, Ge and Sn), BEB on Hartree–Fock's levels is off by a mean of 1.54 Å² (20.6%), and it misses the limits that were set beforehand (20% in values, 50% in their differences, and 85% of those with the right sign). Its mean signed error is -9.8%, and its largest is 3.71 Å². Its differences between related molecules are 38% off, and 10 of the 11 that are clearly not zero have the right sign. On those 13, BEB on G₀W₀'s levels is off by 22.7%, and misses the limits too. On 7 more (alcohols, oxides of nitrogen and C2H2), which are too few to judge, the two are off by 12.5% and 20.6%, or 16.1% and 19.5% with a rough value for SiMe4.", "The rates, and the cross sections away from the peak, aren't checked.", "On 240 measured photoelectron bands up to 20 eV, of 50 small closed-shell molecules with no metal (matched in order), G₀W₀ is off by a mean of 0.24 eV (1.6%) and at most 1.0 eV, which passes the limit of 3% that was set beforehand. On 58 measured first bands of closed shells, many with heavy atoms, G₀W₀ is off by a mean of 0.15 eV (1.3%) and at most 0.5 eV, which passes the limit of 3% that was set beforehand. Radicals' aren't checked.", "On 16 measured polarisabilities (of hydrides, halides, three metallocenes and OsO4), ωB97M-V is off by a mean of 0.31 Å³ (3.6%), which passes the limit of 6% that was set beforehand, as do its trends. It had no case like this one, so this counts as unchecked."], "vertical_ionisation_energy_eV": {"ωB97M-V": 8.12, "PBE0-D3(BJ)": 8.3, "r²SCAN-D4": 8.29, "B2GP-PLYP-D3(BJ)": 8.21, "CCSD(T)": 8.24}, "Hartree–Fock_orbitals_[binding_eV,kinetic_eV,electrons]": [[9.2, 17.5, 1, "moved to the ionisation energy"], [11.5, 19.0, 1], [12.0, 20.3, 1], [12.7, 23.8, 3], [13.1, 22.8, 1], [13.4, 19.4, 1], [13.8, 15.9, 4], [14.2, 18.9, 2], [14.4, 17.3, 1], [15.1, 21.8, 2], [17.6, 16.7, 1], [18.4, 14.8, 1], [20.4, 8.7, 1], [20.9, 8.9, 1], [29.8, 14.8, 2], [30.5, 13.1, 2]], "BEB_cross_section_Å²": {"10 eV": 0.293, "12 eV": 0.61, "15 eV": 2.02, "20 eV": 5.45, "30 eV": 9.95, "50 eV": 13.1, "70 eV": 13.4, "100 eV": 12.6, "200 eV": 9.51, "500 eV": 5.34, "1000 eV": 3.18}, "its_peak": {"eV": 64, "Å²": 13.5}, "BEB_rate_coefficient_for_Maxwellian_electrons_m³_per_s": {"kT = 2 eV": {"value": 4.3e-16, "with_the_methods'_highest_and_lowest_ionisation_energies": [4e-16, 4.3e-16]}, "kT = 3 eV": {"value": 3.1e-15, "with_the_methods'_highest_and_lowest_ionisation_energies": [3e-15, 3.1e-15]}, "kT = 5 eV": {"value": 2e-14, "with_the_methods'_highest_and_lowest_ionisation_energies": [1.9e-14, 2e-14]}, "kT = 10 eV": {"value": 1e-13, "with_the_methods'_highest_and_lowest_ionisation_energies": [9.9e-14, 1e-13]}}, "on_G₀W₀'s_levels": {"G₀W₀_levels_[binding_eV,kinetic_eV,electrons,make-up]": [[8.5, 17.6, 1, "55% Si 3p, 24% Cl 3p"], [11.0, 19.7, 1, "48% Cl 3p, 33% Si 3p"], [11.5, 20.6, 1, "55% Cl 3p, 26% Si 3p"], [12.0, 24.0, 3, "97% Cl 3p"], [12.4, 23.1, 1, "93% Cl 3p"], [12.7, 18.7, 1, "52% Cl 3p, 25% H 1s"], [13.1, 16.2, 3, "46% H 1s, 32% Si 3p"], [13.2, 16.2, 1, "35% Cl 3p, 32% Si 3p"], [13.4, 17.9, 3, "60% Cl 3p, 27% Si 3p"], [14.3, 21.7, 2, "76% Cl 3p"], [16.5, 16.2, 1, "46% Cl 3p, 26% Si 3s"], [16.9, 15.0, 1, "38% Cl 3p, 31% Si 3s"], [18.8, 8.8, 2, "55% Si 3s, 27% H 1s"], [25.2, 15.0, 2, "86% Cl 3s"], [25.9, 13.1, 2, "78% Cl 3s"]], "BEB_cross_section_Å²": {"10 eV": 0.198, "12 eV": 0.564, "15 eV": 2.54, "20 eV": 6.38, "30 eV": 11.3, "50 eV": 14.5, "70 eV": 14.8, "100 eV": 13.8, "200 eV": 10.3, "500 eV": 5.74, "1000 eV": 3.4}, "its_peak": {"eV": 62, "Å²": 14.8}, "BEB_rate_coefficient_for_Maxwellian_electrons_m³_per_s": {"kT = 2 eV": 4.3e-16, "kT = 3 eV": 3.5e-15, "kT = 5 eV": 2.2e-14, "kT = 10 eV": 1.1e-13}, "agreement": "Its first level, at 8.55 eV, is 5% above ωB97M-V's vertical ionisation energy. Its peak is 10% above that on Hartree–Fock's levels, and its rate at kT = 3 eV is 11% above theirs."}, "in_ωB97M-V": {"dipole_moment_D": 1.55, "mean_polarisability_Å³": 13.3}, "atoms_in_ωB97X-D3(BJ)_Å": "Si 0.000 0.000 0.000; Si -0.416 -1.864 -1.342; H -1.698 -2.494 -0.946; H -0.480 -1.409 -2.751; H 0.703 -2.818 -1.162; Cl -1.557 1.328 -0.206; Cl 0.077 -0.598 1.966", "run_times": ["ωB97X-D3(BJ) relaxations of a neutral species, with its vibrations, and its single points in four functionals and with spin–orbit coupling, and its ions at that structure, its Hartree–Fock orbitals and its dipole in small fields, in PySCF (7 atoms): 441 s on 4 vCPUs (AMD EPYC).", "ωB97X-D3(BJ) single points of a neutral and its cation, with the neutral's Hartree–Fock orbitals and G0W0 levels, in PySCF (7 atoms): 84 s on 4 vCPUs (AMD EPYC)."]}